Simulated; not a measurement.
{"formula": "YScAuIn", "space_group": "F-43m", "property": "Bader charges", "method": {"name": "r²SCAN, with Bader's analysis of the density", "program": "our DFT code", "known_error": "In our tests on over 100 crystals, our DFT code's and VASP's mean charges of an element differed by 0.01 e in the median, and by about 0.3 e at most, in perchlorates, where our DFT code's match a calculation with all the electrons."}, "notes": ["A Bader charge is not an oxidation state: in a salt it's usually smaller, and in an alloy it also counts how the atoms share the space.", "Our own script averages the atoms' charges, and gives any maximum of the density on a bond between two like atoms of a non-metal or metalloid to those atoms.", "Electrons between the atoms, as in an electride, count as an atom's unless the density has a maximum there.", "The values leave out spin–orbit coupling."], "values": {"mean_charges_e": {"Y": 1.64, "Sc": 1.52, "Au": -1.81, "In": -1.35}, "mean_basin_volumes_Å3": {"Y": 16.0, "Sc": 12.9, "Au": 31.9, "In": 31.2}}, "structure": {"cell": {"a": 7.165}, "sites": [["Y", "4a", 0, 0, 0], ["Sc", "4b", 0.5, 0.5, 0.5], ["Au", "4c", 0.25, 0.25, 0.25], ["In", "4d", 0.75, 0.75, 0.75]], "relaxed_in": "r²SCAN", "starting_structure": "a calculated one from the Alexandria database"}, "ground_state": {"method": "r²SCAN", "program": "our DFT code", "energy_above_hull_meV_per_atom": 88, "magnetic_order": "none"}, "run_times": {"this_property": ["Our DFT code, r²SCAN single point with Bader charges (4 atoms, 13×13×13 k-mesh): 15 s on 4 vCPUs (Intel Xeon)."]}}